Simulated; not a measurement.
{"step": "AlBrI* → AlBr* + I*", "face": "γ-TiAl(110)", "about": "Part of a network of reactions for the thermal atomic layer deposition of TiAl on itself. The slab was cut from the crystal at rev-vdW-DF2's lattice (a = 2.808, c = 4.064 Å), and is 8.4 Å thick, with its lowest 57% of atoms held and Al outermost. Its indices are those of the usual four-atom cell, whose a is √2 times that one. In rev-vdW-DF2 it had the lowest surface energy, by only 1 to 3%, of 8 endings of 5 low-index faces that aren't polar, each in its smallest cell, at chemical potentials midway between those of the film's equilibria with its two neighbouring solids. In rev-vdW-DF2's tests of this slab with Cl, CO and an adatom, a finer k-mesh than the energies' moved an energy of adsorption by up to 0.02 eV (1.3%), a wider cell (where the site was the same) by 0.02 eV (1.4%), and more held layers by 0.09 eV (6.0%), where the percentages are of those energies' mean size. The film is taken to be this form of the crystal, though it may grow in another, or be amorphous. The clean slab has no moment in rev-vdW-DF2, but r²SCAN+rVV10 has a magnetic state that is 5 meV an atom lower, which isn't used.", "method": "Plane-wave PAW DFT in our DFT code. rev-vdW-DF2 made the structures and vibrations, from starts that learned potentials proposed, and r²SCAN+rVV10, optB88-vdW and RPBE are single points on those structures. optB88-vdW is close kin to rev-vdW-DF2, so their agreement shows little, and RPBE has no dispersion, so it binds large fragments too weakly. A star marks what is adsorbed. Each fragment is alone in its cell on a clean face, where a film that grows is crowded and rough. Energies are electronic, with no zero-point energy unless they say so. The slab is Al48Ti36, with its lowest 48 atoms held, in a cell of 1.37 nm² by 25 Å, with a dipole correction. Its k-mesh is 2×2 shifted for structures and 3×3 for energies, which are extrapolated from a Gaussian smearing of 0.2 eV. Each energy had a search for lower electronic states. rev-vdW-DF2's also tested for a magnet, and the other methods have spin only where it found one. Wavenumbers are with the slab held still, so by the reduced mass the stretch of a bond to one of its atoms is too low, by up to about half where that atom is much the lighter. Reactants and products are each at their lowest found, and apart, from runs that aren't among those timed here. Atoms count as bonded within 1.22 times the sum of their covalent radii plus 0.1 Å, and hollows of different stacking aren't told apart.", "search": "The learned potential PET-MAD began 18 scans and 40 guesses with the bonds half made, and refined the lowest, which it also tried at 24 other places. Another learned potential climbed from 32 copies of the lowest tops. DFT tried 3 of the lowest paths, and a lower one may exist. Moves between sites and conformers are taken to be faster than the step. One calculator jumped between all these structures, which is the likely cause of any warning on its trajectory's energy.", "known_errors": ["Against 15 barriers of small molecules on Ru, Rh, Ir and NiAl, derived from measurements (three are those of functionals that match molecular beams, one of them RPBE), the mean absolute error was 0.41 eV (46% of the mean size) in rev-vdW-DF2, 0.50 (55%) in r²SCAN+rVV10, 0.35 (39%) in optB88-vdW and 0.16 (18%) in RPBE. On average rev-vdW-DF2 put the 7 from the gas 0.56 eV (77%) too low, the 5 splittings on the surface 0.29 eV (31%) too low and the 3 recombinations 0.28 eV (22%) too high. In rev-vdW-DF2, 29 differences between them of over 0.2 eV (0.87 on average) were 58% off, and 86% had the right sign. So rev-vdW-DF2 missed our pass mark (0.2 eV and 25%, with differences under 50% off and 85% right in sign). RPBE met it. Trends between faces are barely tested. No measured case had a halogen, a precursor or a large ligand, or was on Mo or a silicide.", "In all 26 whole reactions that were checked against tabulated enthalpies (of metal halides, carbonyls and RuO₄), all four methods put the way from the gaseous precursor to the film too far uphill, by a mean 1.6 to 1.9 eV a molecule (47% to 57% of the mean size). Their spread doesn't show this error, and how it's shared among the steps is unknown.", "A random 162 steps were searched again on PET-MAD alone, about three times as hard and from another seed. In rev-vdW-DF2 its top was over 0.1 eV lower (about 14% of a typical barrier) in 24, and that much higher in 11. Only 10 of the lower ones were converged saddles that lead to the products, and those were at most 0.5 eV lower.", "As a test of the program alone, VASP made r²SCAN+rVV10 single points on the same structures for 1099 steps of smaller fragments without spin. Its barriers differed from our DFT code's by a mean 0.004 eV (0.6% of their mean size), and by at most 0.03."], "outcome": "The top is a saddle that was converged on DFT's forces, with a negative curvature along its mode. DFT relaxations from its two sides gave the structures before and after it. Those could stop at 0.05 eV/Å, so either may be a shelf and no true minimum.", "top_above_the_reactants_eV": {"rev-vdW-DF2": 0.22, "r²SCAN+rVV10": 0.25, "optB88-vdW": 0.22, "RPBE": 0.24, "range": "0.03 eV, 13% of their mean size (0.03 eV without RPBE)"}, "reaction_energy_eV": {"rev-vdW-DF2": 0.18, "r²SCAN+rVV10": 0.19, "optB88-vdW": 0.17, "RPBE": 0.13, "range": "0.06 eV, 36% of their mean size (0.02 eV without RPBE)", "signs": "agree"}, "rates": {"about": "By transition-state theory, at kT/h over the highest in free energy of the top and the two sides, with no tunnelling, diffusion or count of equivalent paths. Where two fragments meet, a constant is per site, and is to be multiplied by both coverages. The adsorbate's atoms vibrate harmonically on a rigid slab, with imaginary modes and those under 50 cm⁻¹ raised to that, which understates the entropy of what is loosely bound.", "°C": [200, 300, 400], "forward": {"rev-vdW-DF2_zero_point_change_to_the_top_eV": -0.01, "rev-vdW-DF2_prefactor_over_the_top_at_300_°C_per_s": "2.9e+12", "log10_rate_constant_per_s": {"rev-vdW-DF2": [10.1, 10.5, 10.8], "r²SCAN+rVV10": [9.9, 10.3, 10.7], "optB88-vdW": [10.2, 10.6, 10.9], "RPBE": [10.0, 10.4, 10.7], "range": [0.3, 0.3, 0.2], "range_without_RPBE": [0.3, 0.3, 0.2]}}, "backward": {"rev-vdW-DF2_zero_point_change_to_the_top_eV": 0.0, "rev-vdW-DF2_prefactor_over_the_top_at_300_°C_per_s": "1.6e+12", "log10_rate_constant_per_s": {"rev-vdW-DF2": [11.7, 11.8, 11.9], "r²SCAN+rVV10": [11.6, 11.7, 11.8], "optB88-vdW": [11.7, 11.8, 11.8], "RPBE": [11.1, 11.3, 11.4], "range": [0.6, 0.5, 0.5], "range_without_RPBE": [0.1, 0.1, 0.1]}}}, "in_rev-vdW-DF2": {"apart": {"AlBrI*": "Al to 4 Al and 1 Ti; Br to 1 Al; I to 1 Al", "AlBr*": "Al to 4 Al and 1 Ti", "I*": "I to 2 Al"}, "along_the_path": {"before": {"eV_against_the_top_on_the_structures_mesh": -0.22, "parting_Al1–I3_Å": 2.66, "bonded": "Al to 4 Al and 1 Ti; Br to 1 Al; I to 1 Al"}, "top": {"eV_against_the_top_on_the_structures_mesh": 0.0, "parting_Al1–I3_Å": 3.19, "bonded": "Al to 4 Al and 1 Ti; I to 2 Al"}, "after": {"eV_against_the_top_on_the_structures_mesh": -0.08, "parting_Al1–I3_Å": 3.98, "bonded": "Al to 4 Al and 1 Ti; I to 2 Al"}}, "at_the_top": {"bonds_to_the_slab_Å": {"Al1–Ti(s)": [2.56], "Al1–Al(s)": [2.8, 2.82, 2.88, 2.9], "I3–Al(s)": [2.78, 3.14]}, "own_bonds_Å": {"Al1–Br2": 2.3, "Al1–I3": 3.19}, "bader_charge_e": -0.88, "bader_charges_e": {"Al1": 0.54, "Br2": -0.77, "I3": -0.66}, "work_function_eV": {"clean": 4.29, "with_it": 4.72}, "d_band_centre_of_the_bonded_atoms_when_clean_eV": 1.13, "largest_move_of_a_slab_atom_Å": 0.17, "wavenumbers_cm-1": "34i 23 27 52 75 100 138 198 424", "structure_Å": "Al1 0.00 0.00 1.25; Br2 -0.58 0.81 3.32; I3 1.73 -2.32 2.58; Ti(s) -0.01 0.09 -1.31; Al(s) 2.11 1.50 -0.01; Al(s) -2.14 1.49 -0.01; Al(s) -2.16 -1.31 -0.01; Al(s) 2.18 -1.28 0.05; Al(s) 2.04 -4.12 0.03"}}, "run_times": ["a search for a fragment's poses with the learned potential PET-MAD (87 atoms): 412 s on 16 vCPUs (AMD EPYC).", "a search for a step's saddles with the learned potential PET-MAD (87 atoms): 458 s on 16 vCPUs (AMD EPYC).", "rev-vdW-DF2 search for a saddle and its ends in our DFT code, with the learned potential PET-MAD choosing the steps, 2 runs (87 atoms): 227 to 485 s each on 16 vCPUs (AMD EPYC).", "rev-vdW-DF2 relaxation of a slab in our DFT code (84 atoms): 24 s on 16 vCPUs (AMD EPYC).", "rev-vdW-DF2 single point on a slab in our DFT code, with a search for lower electronic states, 3 runs (84 to 87 atoms): 22 to 299 s each on 16 vCPUs (AMD EPYC).", "r²SCAN+rVV10 single point on a slab in our DFT code, with a search for lower electronic states, 2 runs (84 to 87 atoms): 85 to 119 s each on 16 vCPUs (AMD EPYC).", "optB88-vdW single point on a slab in our DFT code, with a search for lower electronic states, 2 runs (84 to 87 atoms): 35 to 43 s each on 16 vCPUs (AMD EPYC).", "RPBE single point on a slab in our DFT code, with a search for lower electronic states, 2 runs (84 to 87 atoms): 26 to 29 s each on 16 vCPUs (AMD EPYC).", "searches for saddles and their ends with a learned potential, and not DFT (87 atoms): 11 s on one shared H100.", "rev-vdW-DF2 force constants of an adsorbate by finite differences in our DFT code (87 atoms): 229 s on 16 vCPUs (AMD EPYC)."]}